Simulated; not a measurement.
{"formula": "V2MnRh9", "space_group": "P4/mmm", "property": "magnetic ground state among collinear orders", "method": {"name": "r²SCAN", "program": "dft", "known_error": "On metals of V to Ni other than oxides and halides in our tests, it told rightly whether a magnet has a net moment or is an antiferromagnet in 82 of 96, made strong magnets' net moments 14% too large on average, and gave moments to 13 of 22 that have no magnetic order. Its competing phases and elements may have used any of our builds. Put on one zero, their energies agreed within 0.13 meV per atom in nine of ten, but about one magnetic run in fifty ended in another state."}, "notes": ["The moments are spins alone, and a site's is that within a sphere whose radius is about 0.4 of its atom's shortest bond.", "A label such as Rh1 counts that element's sites, in the structure's order.", "Plain r²SCAN's moments in the antiferromagnetic metals that we tested were about right where the measured ones are large, but 1 to 2 μB too high where those are about 2 μB or less. Plain r²SCAN also gives moments, small or large, to many metals that have no magnetic order."], "caution": "Some of these results are doubtful; see the notes after them.", "values": {"magnetic_order": "antiferromagnetic", "kind_of_order_is_decided_in_this_method": false, "net_moment_μB_per_formula_unit": 0.0, "site_moments_μB": {"Mn": [3.8, -3.8], "Rh1": [0.06, -0.06]}, "list_of_orders": [{"order": "parallel spins", "energy_meV_per_magnetic_atom": 0}, {"order": "the ground state's order (spins opposed in none of the Mn–Mn pairs at 3.78 Å and all at 11.35 Å)", "energy_meV_per_magnetic_atom": 7.8}, {"order": "spins opposed in 1/4 of the Mn–Mn pairs at 3.78 Å and none at 11.35 Å", "energy_meV_per_magnetic_atom": 26}, {"order": "spins opposed in all of the Mn–Mn pairs at 3.78 Å and all at 11.35 Å", "energy_meV_per_magnetic_atom": 66}]}, "structure": {"cell": {"a": 3.784, "c": 11.354}, "sites": [["V", "2g", 0, 0, 0.3298], ["Mn", "1a", 0, 0, 0], ["Rh", "1c", 0.5, 0.5, 0], ["Rh", "2e", 0, 0.5, 0.5], ["Rh", "2h", 0.5, 0.5, 0.3358], ["Rh", "4i", 0, 0.5, 0.1726]], "relaxed_in": "r²SCAN", "starting_structure": "a calculated one from the Alexandria database"}, "ground_state": {"method": "r²SCAN", "program": "dft", "energy_above_hull_meV_per_atom": 0}, "notes_on_the_results": {"notes": ["By their coarse meshes of k-points, the list's energies can be several meV off.", "The magnetic order is undecided, since the lowest states are too close to rank with confidence. One of them has a net moment of 3.5 μB per formula unit, and the values are for another. Spins are parallel out to 10.70 Å, and opposed in 1/3 of the Mn–Mn pairs at 11.35 Å and in half at 11.97 Å. The spins form alternating (001) layers, 11.4 Å apart.", "This is the lowest state found from seven collinear starts. The list's distances and energies, per Mn, are from rougher runs with fewer k-points, on the structure relaxed from parallel spins. With the full k-points, and relaxed only where that promised a gain, this state lies 2.5 meV per Mn below parallel spins. Relaxing this order promised next to no gain, so its structure is the one to which the parallel start relaxed. The list leaves out further states, from +74 up."]}}